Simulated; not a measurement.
{"property": "how strain changes a hop's barrier", "host": "zinc-blende GaP", "formula": "GaP", "defect": "an interstitial H", "symbol": "H_i", "method": "Plane-wave PAW DFT, in a supercell of 256 sites with one k-point away from Γ, Gaussian smearing of 0.01 eV and no symmetry, at 0 K and without vibrations, dispersion or spin–orbit coupling. The starts are the lowest form and the highest saddle of the lowest path for long-range travel that a search with elastic bands had found in r²SCAN, without strain and with an older build. r²SCAN relaxed the atoms to 0.005 eV/Å without strain, and to 0.01 at each strain of the series. The saddle, to twice those forces, came from a minimum-mode search that tested its curvature and order once but not its ends, and was mostly followed by relaxations across that mode and our own Newton steps along it. HSE06 and PBEsol each moved the atoms again, without strain. Each method has its own lattice and elastic constants, and its cutoff's middle is 570 eV in r²SCAN, 510 eV in HSE06 and 510 eV in PBEsol. Each relaxed cell was searched for lower electronic states. A strained one starts from the unstrained structure and magnetic order, so another form may come lower under strain. Dipoles come from the stress less the perfect supercell's, averaged over the defect's own symmetry. Charged formation energies have Kumagai and Oba's correction, with r²SCAN's static permittivity and its slope in the strain. Their dipoles take the band edge's own slope, in place of the program's estimated offset. A barrier is a plain difference of energies.", "known_error": "This kind missed its check against measurements. The main methods missed five measured migration volumes, all small, by 93% of their mean size on average. Only one was in a host with a gap, germanium, where r²SCAN has the right sign but over twice the size. No saddle's anisotropy was checked. A migration volume can depend on the supercell's size, mostly in oxides and Ge. In r²SCAN a larger supercell changed 13 of 77 migration volumes by over 10% and 0.5 Å³, with a median of 19% among those. Ten of them were among the 32 in oxides, and two among the five in Ge.", "definitions": "Strain and stress are positive in tension. The conventional cell's a lies along x and its b in the plane of x and y, and tensors are listed as xx, yy, zz, yz, xz and xy. The elastic dipole is minus the formation energy's slope in the strain, with the atoms' chemical potentials fixed. The relaxation volume is that energy's slope in the pressure, where 1 Å³ is 6.24 meV/GPa. It's the crystal's change of volume at a fixed number of sites. An atom's listed neighbours are only its nearest, and may leave out bonds that are over about a tenth longer. A charged defect's values depend on where its electrons go, and have the Fermi level tied to the valence band's top unless they name the conduction band. Where a strain splits either edge, dipoles and slopes take its mean. The barrier is the saddle's energy over the lowest form's, which needn't lie beside it, and leaves out the defect's formation. The migration dipole is the saddle's less the mean over the lowest form's orientations, and a positive migration volume means that pressure raises the barrier. Under biaxial strain the crystal is a film on the named plane with a free face, and under uniaxial stress a bar along the named direction with free sides, both by linear elasticity. Slopes are for the printed orientation under each equivalent plane or direction. The series takes at each sign the one that lowers the energy most, as if the defect could turn, and does so for the form and the saddle separately, so it gives the easiest copy of this hop, which needn't be enough for long-range travel. The barrier's slopes hold only while a strain splits the lowest form's orientations by less than kT.", "notes": ["This charge needn't be the stable one at a given Fermi level.", "At a biaxial strain of -2% in r²SCAN, the lowest form may have changed its form, as an atom moved 0.32 Å."], "host_crystal": {"space_group": "F-43m", "a_b_c_Å": {"r²SCAN": [5.452, 5.452, 5.452], "HSE06": [5.465, 5.465, 5.465], "PBEsol": [5.438, 5.438, 5.438]}, "volume_per_atom_Å3": {"r²SCAN": 20.26, "HSE06": 20.4, "PBEsol": 20.1}, "bulk_modulus_GPa": {"r²SCAN": 88, "HSE06": 88, "PBEsol": 85}, "elastic_constants_in_r²SCAN_GPa": {"C11": 142, "C12": 61, "C44": 73}, "band_gap_eV": {"r²SCAN": 1.85, "HSE06": 2.27, "PBEsol": 1.46}, "gap_under_pressure_meV_per_GPa": {"r²SCAN": -19.1, "HSE06": -19.7, "PBEsol": -21.2}}, "lowest_form": {"charge": 1, "net_spin_μB": 0, "structure_in_r²SCAN": {"point_group_within_0.04_Å": "3m", "in_words": "One H lies between the sites, with 1 P at 1.42 Å and 1 Ga at 1.88 Å. The host's other largest moves are Ga by 0.58 Å and P by 0.36 Å.", "nearest_atoms_Å": ["H 0.00 0.00 0.00", "P -0.82 -0.82 -0.82", "Ga 1.09 1.08 1.09"]}, "Bader_charges_and_volumes_in_r²SCAN": "H -0.54 e and 7.6 Å³; the perfect host's Ga +0.92 e and 14.7 Å³; the perfect host's P -0.92 e and 25.8 Å³", "elastic_dipole_eV": {"r²SCAN": [6.4, 6.4, 6.4, 1.6, 1.6, 1.6], "HSE06": [6.5, 6.5, 6.5, 1.6, 1.6, 1.6], "PBEsol": [6.3, 6.3, 6.3, 1.4, 1.4, 1.4]}, "relaxation_volume_Å3": {"r²SCAN": 11.7, "HSE06": 11.8, "PBEsol": 11.8}, "relaxation_volume_with_the_Fermi_level_at_the_conduction_band_Å3": {"r²SCAN": 8.7, "HSE06": 8.6, "PBEsol": 8.4}}, "saddle": {"charge": 1, "net_spin_μB": 0, "structure_in_r²SCAN": {"point_group_within_0.04_Å": "mm2", "in_words": "One H lies between the sites, with 1 Ga at 1.79 Å and 2 P at 1.84 Å. The host's other largest moves are Ga by 0.30 Å.", "nearest_atoms_Å": ["H 0.00 0.00 0.00", "Ga 0.00 -1.79 0.00", "P 1.30 -0.09 -1.30", "P -1.30 -0.09 1.30"]}, "Bader_charges_and_volumes_in_r²SCAN": "H -0.06 e and 4.7 Å³", "elastic_dipole_eV": {"r²SCAN": [2.1, 4.7, 2.1, 0.0, 2.7, 0.0], "HSE06": [1.9, 4.7, 1.9, 0.0, 2.8, 0.0], "PBEsol": [2.1, 4.4, 2.1, 0.0, 2.6, 0.0]}, "relaxation_volume_Å3": {"r²SCAN": 5.4, "HSE06": 5.2, "PBEsol": 5.4}, "relaxation_volume_with_the_Fermi_level_at_the_conduction_band_Å3": {"r²SCAN": 2.4, "HSE06": 2.1, "PBEsol": 2.0}}, "hop": {"largest_moves_between_its_ends": "H by (1.5, 0.0, -1.5) Å and Ga by (-0.7, 0.0, 0.7) Å", "barrier_eV": {"r²SCAN": 0.77, "HSE06": 0.83, "PBEsol": 0.57}, "migration_dipole_eV": {"r²SCAN": [-4.3, -1.7, -4.3, 0.0, 2.7, 0.0], "HSE06": [-4.5, -1.7, -4.5, 0.0, 2.8, 0.0], "PBEsol": [-4.2, -1.9, -4.2, 0.0, 2.6, 0.0]}, "migration_volume_Å3": {"r²SCAN": -6.3, "HSE06": -6.6, "PBEsol": -6.4}, "slopes_of_the_barrier": {"meV_per_%_of_biaxial_strain": {"(0 0 1), (1 0 0)": {"r²SCAN": 23, "HSE06": 24, "PBEsol": 23}, "(0 1 0)": {"r²SCAN": 72, "HSE06": 76, "PBEsol": 66}}, "meV_per_%_of_strain_under_uniaxial_stress": {"[1 1 0], [1 -1 0], [0 1 1], [0 1 -1]": {"r²SCAN": 11, "HSE06": 12, "PBEsol": 11}, "[1 0 -1]": {"r²SCAN": 63, "HSE06": 66, "PBEsol": 59}, "[1 0 1]": {"r²SCAN": 8, "HSE06": 8, "PBEsol": 6}}}, "classical_rates_with_an_assumed_prefactor_of_1e13_per_s": {"at_400_°C": {"log10_of_hops_per_s": {"r²SCAN": 7.2, "HSE06": 6.7, "PBEsol": 8.8}, "factor_at_1_GPa_of_pressure": {"r²SCAN": 2.0, "HSE06": 2.0, "PBEsol": 2.0}, "range_of_the_methods_in_decades": 2.0}}}, "agreement_of_the_methods": "Each of the defect's volumes and slopes has 3 methods. Of the 10 that aren't close to zero, they agree on every sign, and their range is a median 4% of the largest size.", "series_in_r²SCAN": {"hydrostatic_pressure": {"volume_change_%": [-1.5, 0.0, 1.5], "pressure_GPa": [1.36, 0.0, -1.27], "lowest_form": {"mean_distance_from_H_to_its_1_nearest_P_Å": [1.419, 1.422, 1.425]}, "saddle": {"mean_distance_from_H_to_its_1_nearest_Ga_Å": [1.79, 1.793, 1.797]}, "barrier_eV": [0.717, 0.77, 0.821]}, "biaxial_strain_on_(0 0 1)_unless_another_is_named": {"strain_%": [-2.0, -1.0, 0.0, 1.0, 2.0], "stress_GPa": [-3.24, -1.56, 0.0, 1.46, 2.82], "volume_change_per_unit_strain": 1.15, "lowest_form": {"mean_distance_from_H_to_its_1_nearest_P_Å": [1.422, 1.421, 1.422, 1.424, 1.426]}, "saddle": {"plane": ["(0 1 0)", "(0 1 0)", null, "(0 0 1)", "(0 0 1)"], "mean_distance_from_H_to_its_1_nearest_Ga_Å": [1.799, 1.797, 1.793, 1.801, 1.806]}, "barrier_eV": [0.642, 0.702, 0.77, 0.796, 0.825]}, "uniaxial_stress_along_[1 1 0]_unless_another_is_named": {"strain_%": [-1.0, 0.0, 1.0], "stress_GPa": [-1.52, 0.0, 1.45], "volume_change_per_unit_strain": 0.56, "lowest_form": {"direction": ["[1 -1 0]", null, "[1 1 0]"], "mean_distance_from_H_to_its_1_nearest_P_Å": [1.422, 1.422, 1.424]}, "saddle": {"direction": ["[1 0 -1]", null, "[1 0 1]"], "mean_distance_from_H_to_its_1_nearest_Ga_Å": [1.8, 1.793, 1.794]}, "barrier_eV": [0.722, 0.77, 0.797]}}, "run_times": ["r²SCAN relaxation and search for lower states of the perfect supercell, in the DFT code (256 atoms): 223 s on 32 vCPUs (AMD EPYC).", "r²SCAN relaxation and search for lower states, in the DFT code (257 atoms): 183 s on 32 vCPUs (AMD EPYC).", "r²SCAN relaxations and searches for lower states under strain of the perfect supercell, in the DFT code, 7 runs (256 atoms): 277 to 584 s each on 32 vCPUs (AMD EPYC).", "r²SCAN relaxations and searches for lower states under strain, in the DFT code (257 atoms): 1,539 s on 32 vCPUs (AMD EPYC).", "r²SCAN saddle search and search for lower states, in the DFT code (257 atoms): 755 s on 32 vCPUs (AMD EPYC).", "r²SCAN saddle searches and searches for lower states under strain, in the DFT code (257 atoms): 1,363 s on 32 vCPUs (AMD EPYC).", "HSE06 relaxation and search for lower states of the perfect supercell, in the DFT code (256 atoms): 81 s on one H100.", "HSE06 relaxation and search for lower states, in the DFT code (257 atoms): 92 s on one H100.", "HSE06 saddle search and search for lower states, in the DFT code (257 atoms): 89 s on one H200.", "PBEsol relaxation and search for lower states of the perfect supercell, in the DFT code (256 atoms): 137 s on 32 vCPUs (AMD EPYC).", "PBEsol relaxation and search for lower states, in the DFT code (257 atoms): 196 s on 32 vCPUs (AMD EPYC).", "PBEsol saddle search and search for lower states, in the DFT code (257 atoms): 116 s on 32 vCPUs (AMD EPYC)."]}